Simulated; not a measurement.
{"fragment": "Ru(cyclo[CCHCHCHCHCH])", "formula": "RuC6H5", "face": "Ru(0001)", "about": "Part of a network of reactions for the thermal atomic layer deposition of Ru on itself. The slab was cut from the crystal at rev-vdW-DF2's lattice (a = 2.711, c = 4.276 Å), and is 6.4 Å thick, with its lowest 50% of atoms held. In rev-vdW-DF2's tests of this slab with Cl, CO and an adatom, a finer k-mesh than the energies' moved an energy of adsorption by up to 0.01 eV (0.5%), a wider cell (where the site was the same) by 0.01 eV (0.6%), and more held layers by 0.07 eV (3.3%), where the percentages are of those energies' mean size.", "method": "Plane-wave PAW DFT. rev-vdW-DF2 made the structures and vibrations, from starts that learned potentials proposed, and r²SCAN+rVV10, optB88-vdW and RPBE are single points on those structures. optB88-vdW is close kin to rev-vdW-DF2, so their agreement shows little, and RPBE has no dispersion, so it binds large fragments too weakly. A star marks what is adsorbed. Each fragment is alone in its cell on a clean face, where a film that grows is crowded and rough. Energies are electronic, with no zero-point energy unless they say so. The slab is Ru64, with its lowest 32 atoms held, in a cell of 1.02 nm² by 25 Å, with a dipole correction. Its k-mesh is 2×2 shifted for structures and 3×3 shifted for energies, which are extrapolated from a Gaussian smearing of 0.2 eV. Each energy had a search for lower electronic states. rev-vdW-DF2's also tested for a magnet, and the other methods have spin only where it found one. Free molecules and solids were relaxed in rev-vdW-DF2 too, in cells and meshes of their own, and each method has one cutoff for them and the slab. Atoms count as bonded within 1.22 times the sum of their covalent radii plus 0.1 Å, and hollows of different stacking aren't told apart. Wavenumbers are with the slab held still, so by the reduced mass the stretch of a bond to one of its atoms is too low, by up to about half where that atom is much the lighter.", "search": "The learned potential PET-MAD relaxed 112 starts, which were made by docking it at random sites. It then tried 96 changes to the lowest. Another learned potential relaxed 144 more starts. DFT relaxed 5 of the proposed structures.", "known_errors": ["Against 9 binding energies of H, O and small molecules on Ru, Rh and Ir, derived from measurements, the mean absolute error was 0.33 eV (29% of the mean size) in rev-vdW-DF2, 0.49 (43%) in r²SCAN+rVV10, 0.33 (29%) in optB88-vdW and 0.29 (25%) in RPBE. In rev-vdW-DF2, all of them were too strong. RPBE's error is mostly that of NH₃ and two alkanes, which it binds too weakly or not at all. In rev-vdW-DF2, 7 differences between them of over 0.2 eV (0.61 on average) were 25% off, and 100% had the right sign. So rev-vdW-DF2 missed our pass mark (0.2 eV and 25%, with differences under 50% off and 85% right in sign). Trends between faces are barely tested. No measured case had a halogen, a precursor or a large ligand, or was on Mo or a compound.", "In all 26 whole reactions that were checked against tabulated enthalpies (of metal halides, carbonyls and RuO₄), all four methods put the way from the gaseous precursor to the film too far uphill, by a mean 1.6 to 1.9 eV a molecule (47% to 57% of the mean size). Their spread doesn't show this error, and how it's shared among the steps is unknown.", "A random 75 early fragments were searched again, about three times as hard and from another seed. In rev-vdW-DF2 that found a state over 0.1 eV lower (3% of a mean formation energy) in 6 of them, by at most 0.8 eV. The larger ones among them had had about 50 to 65 starts on PET-MAD, where later ones have 112."], "first_starts_that_became_something_else_on_PET-MAD": {"Ru(CHCHCHCHCH)C*": 3}, "formation_energy_eV": {"reaction": "Ru(solid) + 6 CH4(g) → Ru(cyclo[CCHCHCHCHCH])* + 9.5 H2(g)", "rev-vdW-DF2": 6.07, "r²SCAN+rVV10": 6.7, "optB88-vdW": 6.15, "RPBE": 8.31, "range": "2.24 eV, 33% of their mean size (0.63 eV without RPBE)", "signs": "agree"}, "in_rev-vdW-DF2": {"bonded": "Ru to 3 Ru; C to 1 Ru (×6)", "bonds_to_the_slab_Å": {"Ru1–Ru(s)": [2.34, 2.4, 2.69], "C2–Ru(s)": [2.2], "C3–Ru(s)": [2.21], "C5–Ru(s)": [2.4], "C7–Ru(s)": [2.25], "C9–Ru(s)": [2.26], "C11–Ru(s)": [2.29]}, "own_bonds_Å": {"Ru1–C2": 2.0, "C2–C3": 1.47, "C3–C5": 1.43, "C5–C7": 1.45, "C7–C9": 1.43, "C2–C11": 1.44, "C9–C11": 1.46}, "bader_charge_e": -0.43, "bader_charges_e": {"Ru1": 0.14, "C2": -0.26, "C3": -0.11, "C5": -0.12, "C7": -0.11, "C9": -0.11, "C11": -0.11}, "work_function_eV": {"clean": 5.3, "with_it": 4.27}, "d_band_centre_of_the_bonded_atoms_when_clean_eV": -1.46, "largest_move_of_a_slab_atom_Å": 0.16, "wavenumbers_cm-1": "79 93 115 182 196 248 272 297 349 439 466 551 587 623 745 775 807 835 864 895 941 959 979 1098 1117 1210 1300 1327 1352 1388 1411 3036 3046 3049 3057 3063", "poses_and_their_eV_above_it_on_the_structures_mesh": [["Ru to 3 Ru; C to 1 Ru (×6)", 0.0], ["Ru to 3 Ru; C to 1 Ru (×5)", 0.02], ["Ru to 3 Ru; C to 2 Ru; C to 1 Ru (×4)", 0.16], ["Ru to 3 Ru; C to 3 Ru; C to 1 Ru (×2)", 0.54], ["Ru to 3 Ru; C to 1 Ru", 0.82]], "structure_Å": "Ru1 0.00 0.00 1.85; C2 0.73 1.83 2.18; C3 2.20 1.92 2.24; H4 2.75 1.06 2.64; C5 2.84 3.19 2.21; H6 3.88 3.27 2.54; C7 2.04 4.41 2.20; H8 2.52 5.33 2.52; C9 0.61 4.32 2.23; H10 0.05 5.19 2.58; C11 -0.05 3.03 2.24; H12 -1.08 2.99 2.60; Ru(s) 1.44 -0.40 0.04; Ru(s) -0.06 2.09 0.15; Ru(s) -1.54 -0.35 0.04; Ru(s) 2.70 2.07 0.10; Ru(s) 1.29 4.45 0.08"}, "notes_on_the_results": {"doubts": ["It has a ring that lies on the slab, and holds its Ru by only one carbon, so it's well on the way to splitting."]}, "run_times": ["a search for a fragment's poses with the learned potential PET-MAD (76 atoms): 879 s on 16 vCPUs (AMD EPYC).", "relaxations with a learned potential, and not DFT (76 atoms): 22 s on one shared H100.", "rev-vdW-DF2 relaxation of a slab, 6 runs (64 to 76 atoms): 29 to 331 s each on 16 vCPUs (AMD EPYC).", "rev-vdW-DF2 single point on a slab, with a search for lower electronic states, 4 runs (64 to 76 atoms): 18 to 404 s each on 16 vCPUs (AMD EPYC).", "r²SCAN+rVV10 single point on a slab, with a search for lower electronic states, 2 runs (64 to 76 atoms): 115 to 203 s each on 16 vCPUs (AMD EPYC).", "optB88-vdW single point on a slab, with a search for lower electronic states, 2 runs (64 to 76 atoms): 35 to 72 s each on 16 vCPUs (AMD EPYC).", "RPBE single point on a slab, with a search for lower electronic states, 2 runs (64 to 76 atoms): 31 to 67 s each on 16 vCPUs (AMD EPYC).", "rev-vdW-DF2 force constants of an adsorbate by finite differences in the DFT code, 2 runs (76 atoms): 635 to 719 s each on 16 vCPUs (AMD EPYC)."]}